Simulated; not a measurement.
{"formula": "C12H16FNO4", "space_group": "P-1", "property": "Bader charges", "method": {"name": "r²SCAN+rVV10, with Bader's analysis of the density", "program": "our DFT code", "known_error": "In our tests on over 100 crystals, our DFT code's and VASP's mean charges of an element differed by 0.01 e in the median, and by about 0.3 e at most, in perchlorates, where our DFT code's match a calculation with all the electrons."}, "notes": ["Sites are numbered by element in the order of the structure's list, and are given only where an element's atoms differ by 0.05 e or more.", "A Bader charge is not an oxidation state: in a salt it's usually smaller, and in an alloy it also counts how the atoms share the space.", "Our own script averages the atoms' charges, and gives any maximum of the density on a bond between two like atoms of a non-metal or metalloid to those atoms.", "The remaining notes are on the crystal's structure and ground state.", "In a crystal of molecules, the gap in r²SCAN+rVV10 was typically 35 to 45% narrower than by G₀W₀ in our tests."], "values": {"mean_charges_e": {"C": 0.39, "H": 0.12, "O": -1.21, "N": -1.15, "F": -0.7}, "charges_of_unlike_sites_e": {"C1": 0.29, "C2": 0.53, "C3": -0.02, "C4": 0.28, "C5": 0.5, "C6": -0.01, "C7": 0.0, "C8": 0.5, "C9": 0.44, "C10": 0.01, "C11": 0.44, "C12": 1.76, "H1": 0.06, "H2": 0.53, "H3": 0.04, "H4": 0.09, "H5": 0.06, "H6": 0.12, "H7": 0.06, "H8": 0.07, "H9": 0.53, "H10": 0.05, "H11": 0.08, "H12": 0.07, "H13": 0.03, "H14": 0.02, "H15": 0.05, "H16": 0.09, "O1": -1.16, "O2": -1.12, "O3": -1.27, "O4": -1.28}, "mean_basin_volumes_Å3": {"C": 8.7, "H": 5.8, "O": 15.2, "N": 10.2, "F": 15.7}}, "structure": {"cell": {"a": 5.599, "b": 10.015, "c": 10.307, "alpha": 89.82, "beta": 84.3, "gamma": 82.34}, "sites": [["C", "2i", 0.0024, 0.2743, 0.2304], ["C", "2i", 0.0178, 0.6656, 0.3575], ["C", "2i", 0.037, 0.7, 0.226], ["C", "2i", 0.0727, 0.0285, 0.2249], ["C", "2i", 0.1764, 0.2718, 0.1075], ["C", "2i", 0.1996, 0.5749, 0.4052], ["C", "2i", 0.2418, 0.6476, 0.1445], ["C", "2i", 0.2407, 0.036, 0.1021], ["C", "2i", 0.3574, 0.1918, 0.5963], ["C", "2i", 0.3999, 0.5198, 0.3239], ["C", "2i", 0.4193, 0.5592, 0.1949], ["C", "2i", 0.4447, 0.8435, 0.5154], ["H", "2i", 0.0164, 0.3618, 0.2905], ["H", "2i", 0.054, 0.8582, 0.6106], ["H", "2i", 0.1126, 0.976, 0.7982], ["H", "2i", 0.1016, 0.2318, 0.815], ["H", "2i", 0.1265, 0.3588, 0.0473], ["H", "2i", 0.1327, 0.9423, 0.2839], ["H", "2i", 0.1842, 0.7243, 0.792], ["H", "2i", 0.1802, 0.5465, 0.5066], ["H", "2i", 0.2397, 0.1567, 0.3383], ["H", "2i", 0.2325, 0.9499, 0.0389], ["H", "2i", 0.2619, 0.6752, 0.0428], ["H", "2i", 0.2869, 0.0986, 0.6274], ["H", "2i", 0.3613, 0.2749, 0.1336], ["H", "2i", 0.4278, 0.0345, 0.1266], ["H", "2i", 0.438, 0.2333, 0.677], ["H", "2i", 0.4635, 0.5542, 0.6406], ["O", "2i", 0.1691, 0.2865, 0.5535], ["O", "2i", 0.1717, 0.1544, 0.0302], ["O", "2i", 0.2441, 0.896, 0.4821], ["O", "2i", 0.4903, 0.8208, 0.6313], ["N", "2i", 0.0676, 0.1508, 0.306], ["F", "2i", 0.3803, 0.4913, 0.8837]], "relaxed_in": "r²SCAN+rVV10", "starting_structure": "a measured one from the Crystallography Open Database"}, "ground_state": {"method": "r²SCAN+rVV10", "program": "our DFT code", "energy_above_hull_meV_per_atom": 223, "magnetic_order": "none"}, "notes_on_the_results": {"notes": ["The remaining notes are on the crystal's structure and ground state.", "Its volume ends 7% smaller than in the measured structure from which it began. The calculation leaves out thermal and zero-point expansion."]}, "run_times": {"this_property": ["Our DFT code, r²SCAN+rVV10 single point with Bader charges (68 atoms, 72 k-points): 34 s on 16 vCPUs (AMD EPYC)."]}}